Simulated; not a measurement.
{"material": "amorphous Ti₀.₉Ga₀.₁O₁.₉₅ on 4H-SiC", "family": "amorphous insulators on GaN and silicon carbide", "design": {"channel": "4H-SiC", "host": "Ti", "guest": "Ga", "share": 0.1, "nitrogen": 0}, "what": "one periodic stack of amorphous Ti₀.₉Ga₀.₁O₁.₉₅ and 4H-SiC(0001), with two interfaces", "formula": "Ga4Ti31C120H24O80Si120", "method": "Quenched from the melt with the learned potential PET-MAD, and partly relaxed in r²SCAN with the channel's inner planes held. The barriers use this stack's line-up, HSE06 edges for the channel, and dielectric-dependent PBE0 edges for the vibrating glass. The channel is two mirrored halves, whose backs are capped with hydrogen and face each other across a gap.", "check_against_measurements": {"summary": "Barriers for holes were compared with 18 photoemission values from three groups, mostly of simple oxides on GaN. A change of insulator within one group's values was 0.63 eV off, against 1.03 eV for predicting no change, but among the metal oxides alone it was hardly better than predicting no change. Barriers for electrons failed the same check (1.6 eV off, no better than no change), and oxynitrides, the interface's own dipole and the other properties are unchecked.", "properties": {"barrier for holes": {"bar": "missed, with an error in a change of 0.63 eV, where 0.5 was allowed and predicting no change gives 1.03", "least_change_taken_as_resolved": "0.65 eV"}}, "failed": {"barrier for electrons": "an error in a change of 1.63 eV, against a bar of 0.50 and 1.60 for predicting no change"}}, "known_limit": "Against 12 measured cases on GaN and SiC, ten of this method's conduction edges were within about 0.8 eV, as often high as low. MgO's was about 3 eV too low, and that of an oxide of Al and Ti 1.5 eV too high. So a change in the barrier for electrons between insulators was no better than predicting none.", "caveats": ["By our own rule, a cell is partly crystallised if its cations' strongest Bragg peak is over half a perfect crystal's. Glassy ones have 0.15 to 0.4 of it, and some lie between.", "The hybrid's gaps of these glasses can miss those of real films by about 2 eV either way. Silica's is 9.9 eV against a measured 8.9 (Afanas'ev and Stesmans, 2000), and MgO's barriers on GaN are 2.3 eV for holes and 0.1 for electrons, against a measured 1.2 and 2.8 (Supardan and colleagues, 2019)."], "quench_ps": 14.1, "partly_crystallised": false, "strongest_bragg_peak_of_the_cations": 0.342, "barriers_ev": {"electrons": -0.485, "holes": 2.121}, "r2scan_gap_at_one_k_point_ev": 1.454, "largest_force_left_ev_angstrom": 0.102, "structure_from_learned_potential": {"lattice_angstrom": [[9.228, 5.328, 0.0], [-9.228, 5.328, 0.0], [0.0, 0.0, 44.794]], "sites_fractional": [["Si", 0.0003, 0.498, 0.613], ["Si", 0.1676, 0.8372, 0.6103], ["Si", 0.9968, 0.0004, 0.6121], ["Si", 0.1644, 0.3311, 0.6113], ["Si", 0.3284, 0.6692, 0.6107], ["Si", 0.3341, 0.1712, 0.6115], ["Si", 0.4957, 0.5019, 0.6124], ["Si", 0.6602, 0.8313, 0.6123], ["Si", 0.4966, 0.0023, 0.6114], ["Si", 0.6635, 0.3319, 0.612], ["Si", 0.8389, 0.6648, 0.6147], ["Si", 0.8244, 0.1593, 0.6119], ["C", 0.1619, 0.6661, 0.5972], ["C", 0.3336, 0.0048, 0.597], ["C", 0.1653, 0.1657, 0.5977], ["C", 0.33, 0.5013, 0.5974], ["C", 0.4968, 0.835, 0.5973], ["C", 0.4997, 0.3374, 0.5977], ["C", 0.6682, 0.6664, 0.6001], ["C", 0.8289, 0.9962, 0.5977], ["C", 0.6633, 0.1663, 0.5972], ["C", 0.8333, 0.4978, 0.5989], ["C", 0.998, 0.8339, 0.5984], ["C", 0.9957, 0.3293, 0.5988], ["Si", 0.1655, 0.6661, 0.5554], ["Si", 0.3337, 0.0012, 0.5553], ["Si", 0.1665, 0.1663, 0.5556], ["Si", 0.3328, 0.5002, 0.5556], ["Si", 0.4997, 0.8339, 0.5555], ["Si", 0.5001, 0.3343, 0.5557], ["Si", 0.6674, 0.6666, 0.5567], ["Si", 0.8323, 0.9991, 0.5557], ["Si", 0.6661, 0.1665, 0.5555], ["Si", 0.8334, 0.4998, 0.5563], ["Si", 0.999, 0.8331, 0.556], ["Si", 0.999, 0.3326, 0.5561], ["C", 0.1667, 0.5, 0.5416], ["C", 0.3333, 0.8333, 0.5416], ["C", 0.1667, 1.0, 0.5416], ["C", 0.3333, 0.3333, 0.5416], ["C", 0.5, 0.6667, 0.5416], ["C", 0.5, 0.1667, 0.5416], ["C", 0.6667, 0.5, 0.5416], ["C", 0.8333, 0.8333, 0.5416], ["C", 0.6667, 1.0, 0.5416], ["C", 0.8333, 0.3333, 0.5416], ["C", 0.0, 0.6667, 0.5416], ["C", 0.0, 0.1667, 0.5416], ["Si", 0.1667, 0.5, 0.4994], ["Si", 0.3333, 0.8333, 0.4994], ["Si", 0.1667, 1.0, 0.4994], ["Si", 0.3333, 0.3333, 0.4994], ["Si", 0.5, 0.6667, 0.4994], ["Si", 0.5, 0.1667, 0.4994], ["Si", 0.6667, 0.5, 0.4994], ["Si", 0.8333, 0.8333, 0.4994], ["Si", 0.6667, 1.0, 0.4994], ["Si", 0.8333, 0.3333, 0.4994], ["Si", 0.0, 0.6667, 0.4994], ["Si", 0.0, 0.1667, 0.4994], ["C", 0.1667, 0.6667, 0.4853], ["C", 0.3333, 0.0, 0.4853], ["C", 0.1667, 0.1667, 0.4853], ["C", 0.3333, 0.5, 0.4853], ["C", 0.5, 0.8333, 0.4853], ["C", 0.5, 0.3333, 0.4853], ["C", 0.6667, 0.6667, 0.4853], ["C", 0.8333, 0.0, 0.4853], ["C", 0.6667, 0.1667, 0.4853], ["C", 0.8333, 0.5, 0.4853], ["C", 0.0, 0.8333, 0.4853], ["C", 0.0, 0.3333, 0.4853], ["Si", 0.1667, 0.6667, 0.4431], ["Si", 0.3333, 0.0, 0.4431], ["Si", 0.1667, 0.1667, 0.4431], ["Si", 0.3333, 0.5, 0.4431], ["Si", 0.5, 0.8333, 0.4431], ["Si", 0.5, 0.3333, 0.4431], ["Si", 0.6667, 0.6667, 0.4431], ["Si", 0.8333, 0.0, 0.4431], ["Si", 0.6667, 0.1667, 0.4431], ["Si", 0.8333, 0.5, 0.4431], ["Si", 0.0, 0.8333, 0.4431], ["Si", 0.0, 0.3333, 0.4431], ["C", 1.0, 0.5, 0.4292], ["C", 0.1667, 0.8333, 0.4292], ["C", 0.0, 0.0, 0.4292], ["C", 0.1667, 0.3333, 0.4292], ["C", 0.3333, 0.6667, 0.4292], ["C", 0.3333, 0.1667, 0.4292], ["C", 0.5, 0.5, 0.4292], ["C", 0.6667, 0.8333, 0.4292], ["C", 0.5, 1.0, 0.4292], ["C", 0.6667, 0.3333, 0.4292], ["C", 0.8333, 0.6667, 0.4292], ["C", 0.8333, 0.1667, 0.4292], ["Si", 1.0, 0.5, 0.3869], ["Si", 0.1667, 0.8333, 0.3869], ["Si", 0.0, 0.0, 0.3869], ["Si", 0.1667, 0.3333, 0.3869], ["Si", 0.3333, 0.6667, 0.3869], ["Si", 0.3333, 0.1667, 0.3869], ["Si", 0.5, 0.5, 0.3869], ["Si", 0.6667, 0.8333, 0.3869], ["Si", 0.5, 1.0, 0.3869], ["Si", 0.6667, 0.3333, 0.3869], ["Si", 0.8333, 0.6667, 0.3869], ["Si", 0.8333, 0.1667, 0.3869], ["C", 0.1667, 0.6667, 0.3729], ["C", 0.3333, 0.0, 0.3729], ["C", 0.1667, 0.1667, 0.3729], ["C", 0.3333, 0.5, 0.3729], ["C", 0.5, 0.8333, 0.3729], ["C", 0.5, 0.3333, 0.3729], ["C", 0.6667, 0.6667, 0.3729], ["C", 0.8333, 0.0, 0.3729], ["C", 0.6667, 0.1667, 0.3729], ["C", 0.8333, 0.5, 0.3729], ["C", 0.0, 0.8333, 0.3729], ["C", 0.0, 0.3333, 0.3729], ["H", 0.1667, 0.6667, 0.349], ["H", 0.3333, 0.0, 0.349], ["H", 0.1667, 0.1667, 0.349], ["H", 0.3333, 0.5, 0.349], ["H", 0.5, 0.8333, 0.349], ["H", 0.5, 0.3333, 0.349], ["H", 0.6667, 0.6667, 0.349], ["H", 0.8333, 0.0, 0.349], ["H", 0.6667, 0.1667, 0.349], ["H", 0.8333, 0.5, 0.349], ["H", 0.0, 0.8333, 0.349], ["H", 0.0, 0.3333, 0.349], ["Si", 0.9984, 0.5002, 0.9997], ["Si", 0.1666, 0.8361, 1.0], ["Si", 0.0052, 0.007, 0.0003], ["Si", 0.1652, 0.3375, 0.9997], ["Si", 0.3353, 0.6713, 0.9993], ["Si", 0.333, 0.1717, 0.001], ["Si", 0.5014, 0.5038, 0.9999], ["Si", 0.668, 0.8355, 0.0007], ["Si", 0.5002, 0.0019, 0.9993], ["Si", 0.6665, 0.336, 0.0006], ["Si", 0.8339, 0.6673, 0.0005], ["Si", 0.8317, 0.1638, 0.9985], ["C", 0.167, 0.6673, 0.0133], ["C", 0.3341, 0.0033, 0.014], ["C", 0.1682, 0.173, 0.015], ["C", 0.3338, 0.504, 0.0132], ["C", 0.5003, 0.8354, 0.0142], ["C", 0.501, 0.3374, 0.0145], ["C", 0.6674, 0.6686, 0.0142], ["C", 0.8347, 0.0011, 0.014], ["C", 0.6669, 0.1678, 0.0132], ["C", 0.8341, 0.501, 0.0146], ["C", 0.0004, 0.8364, 0.0136], ["C", 0.9971, 0.3331, 0.0135], ["Si", 0.1669, 0.6666, 0.0558], ["Si", 0.3336, 0.0006, 0.056], ["Si", 0.1669, 0.1679, 0.0565], ["Si", 0.3334, 0.5008, 0.0558], ["Si", 0.4997, 0.8335, 0.0561], ["Si", 0.5002, 0.3342, 0.0563], ["Si", 0.6667, 0.6669, 0.0562], ["Si", 0.8336, 0.0003, 0.0561], ["Si", 0.6668, 0.1667, 0.0557], ["Si", 0.8336, 0.5, 0.0563], ["Si", 0.0001, 0.834, 0.056], ["Si", 0.9991, 0.3329, 0.0558], ["C", 0.1667, 0.5, 0.0701], ["C", 0.3333, 0.8333, 0.0701], ["C", 0.1667, 1.0, 0.0701], ["C", 0.3333, 0.3333, 0.0701], ["C", 0.5, 0.6667, 0.0701], ["C", 0.5, 0.1667, 0.0701], ["C", 0.6667, 0.5, 0.0701], ["C", 0.8333, 0.8333, 0.0701], ["C", 0.6667, 1.0, 0.0701], ["C", 0.8333, 0.3333, 0.0701], ["C", 0.0, 0.6667, 0.0701], ["C", 0.0, 0.1667, 0.0701], ["Si", 0.1667, 0.5, 0.1124], ["Si", 0.3333, 0.8333, 0.1124], ["Si", 0.1667, 1.0, 0.1124], ["Si", 0.3333, 0.3333, 0.1124], ["Si", 0.5, 0.6667, 0.1124], ["Si", 0.5, 0.1667, 0.1124], ["Si", 0.6667, 0.5, 0.1124], ["Si", 0.8333, 0.8333, 0.1124], ["Si", 0.6667, 1.0, 0.1124], ["Si", 0.8333, 0.3333, 0.1124], ["Si", 0.0, 0.6667, 0.1124], ["Si", 0.0, 0.1667, 0.1124], ["C", 0.1667, 0.6667, 0.1265], ["C", 0.3333, 0.0, 0.1265], ["C", 0.1667, 0.1667, 0.1265], ["C", 0.3333, 0.5, 0.1265], ["C", 0.5, 0.8333, 0.1265], ["C", 0.5, 0.3333, 0.1265], ["C", 0.6667, 0.6667, 0.1265], ["C", 0.8333, 0.0, 0.1265], ["C", 0.6667, 0.1667, 0.1265], ["C", 0.8333, 0.5, 0.1265], ["C", 0.0, 0.8333, 0.1265], ["C", 0.0, 0.3333, 0.1265], ["Si", 0.1667, 0.6667, 0.1686], ["Si", 0.3333, 0.0, 0.1686], ["Si", 0.1667, 0.1667, 0.1686], ["Si", 0.3333, 0.5, 0.1686], ["Si", 0.5, 0.8333, 0.1686], ["Si", 0.5, 0.3333, 0.1686], ["Si", 0.6667, 0.6667, 0.1686], ["Si", 0.8333, 0.0, 0.1686], ["Si", 0.6667, 0.1667, 0.1686], ["Si", 0.8333, 0.5, 0.1686], ["Si", 0.0, 0.8333, 0.1686], ["Si", 0.0, 0.3333, 0.1686], ["C", 1.0, 0.5, 0.1826], ["C", 0.1667, 0.8333, 0.1826], ["C", 0.0, 0.0, 0.1826], ["C", 0.1667, 0.3333, 0.1826], ["C", 0.3333, 0.6667, 0.1826], ["C", 0.3333, 0.1667, 0.1826], ["C", 0.5, 0.5, 0.1826], ["C", 0.6667, 0.8333, 0.1826], ["C", 0.5, 1.0, 0.1826], ["C", 0.6667, 0.3333, 0.1826], ["C", 0.8333, 0.6667, 0.1826], ["C", 0.8333, 0.1667, 0.1826], ["Si", 1.0, 0.5, 0.2248], ["Si", 0.1667, 0.8333, 0.2248], ["Si", 0.0, 0.0, 0.2248], ["Si", 0.1667, 0.3333, 0.2248], ["Si", 0.3333, 0.6667, 0.2248], ["Si", 0.3333, 0.1667, 0.2248], ["Si", 0.5, 0.5, 0.2248], ["Si", 0.6667, 0.8333, 0.2248], ["Si", 0.5, 1.0, 0.2248], ["Si", 0.6667, 0.3333, 0.2248], ["Si", 0.8333, 0.6667, 0.2248], ["Si", 0.8333, 0.1667, 0.2248], ["C", 0.1667, 0.6667, 0.2389], ["C", 0.3333, 0.0, 0.2389], ["C", 0.1667, 0.1667, 0.2389], ["C", 0.3333, 0.5, 0.2389], ["C", 0.5, 0.8333, 0.2389], ["C", 0.5, 0.3333, 0.2389], ["C", 0.6667, 0.6667, 0.2389], ["C", 0.8333, 0.0, 0.2389], ["C", 0.6667, 0.1667, 0.2389], ["C", 0.8333, 0.5, 0.2389], ["C", 0.0, 0.8333, 0.2389], ["C", 0.0, 0.3333, 0.2389], ["H", 0.1667, 0.6667, 0.2628], ["H", 0.3333, 0.0, 0.2628], ["H", 0.1667, 0.1667, 0.2628], ["H", 0.3333, 0.5, 0.2628], ["H", 0.5, 0.8333, 0.2628], ["H", 0.5, 0.3333, 0.2628], ["H", 0.6667, 0.6667, 0.2628], ["H", 0.8333, 0.0, 0.2628], ["H", 0.6667, 0.1667, 0.2628], ["H", 0.8333, 0.5, 0.2628], ["H", 0.0, 0.8333, 0.2628], ["H", 0.0, 0.3333, 0.2628], ["O", 0.491, 0.0088, 0.6485], ["O", 0.7103, 0.3335, 0.7498], ["O", 0.1056, 0.8757, 0.8673], ["O", 0.324, 0.6799, 0.6471], ["O", 0.8641, 0.3742, 0.9145], ["O", 0.2727, 0.5326, 0.815], ["Ti", 0.3013, 0.8496, 0.6762], ["Ti", 0.8307, 0.5276, 0.9359], ["O", 0.9816, 0.236, 0.6964], ["Ti", 0.4546, 0.6598, 0.6754], ["O", 0.4842, 0.3246, 0.6953], ["O", 0.8327, 0.6516, 0.9645], ["Ti", 0.1128, 0.724, 0.8839], ["O", 0.4677, 0.83, 0.6912], ["O", 0.9897, 0.4936, 0.9627], ["O", 0.9415, 0.308, 0.8553], ["O", 0.5275, 0.7735, 0.8484], ["Ti", 0.7454, 0.9965, 0.9311], ["O", 0.1131, 0.0989, 0.755], ["Ti", 0.964, 0.9276, 0.8823], ["O", 0.3503, 0.1938, 0.6482], ["O", 0.4166, 0.1597, 0.7541], ["O", 0.6755, 0.3434, 0.8663], ["Ga", 0.33, 0.8542, 0.9446], ["O", 0.0297, 0.2264, 0.8041], ["Ti", 0.3766, 0.7248, 0.8231], ["O", 0.134, 0.5328, 0.8986], ["O", 0.7028, 0.1094, 0.8458], ["O", 0.6309, 0.8243, 0.6487], ["O", 0.7059, 0.0981, 0.9043], ["Ti", 0.183, 0.0256, 0.7255], ["O", 0.5999, 0.8174, 0.9116], ["O", 0.289, 0.4892, 0.6905], ["O", 0.017, 0.9259, 0.7073], ["O", 0.5403, 0.5145, 0.8608], ["O", 0.7489, 0.9939, 0.8005], ["O", 0.8341, 0.622, 0.7128], ["O", 0.7449, 0.8078, 0.7514], ["O", 0.4234, 0.3681, 0.8026], ["O", 0.6578, 0.4721, 0.9168], ["Ti", 0.3657, 0.3955, 0.8823], ["Ti", 0.8142, 0.2754, 0.7229], ["O", 0.3342, 0.1912, 0.9648], ["O", 0.66, 0.3445, 0.964], ["O", 0.5582, 0.4961, 0.7562], ["Ti", 0.5023, 0.3166, 0.9375], ["O", 0.2134, 0.3824, 0.8634], ["Ga", 0.5247, 0.3498, 0.8354], ["O", 0.785, 0.972, 0.6975], ["O", 0.2346, 0.6916, 0.8513], ["O", 0.5034, 0.5116, 0.9631], ["O", 0.1656, 0.3238, 0.6477], ["O", 0.2379, 0.4075, 0.7594], ["Ti", 0.3874, 0.4969, 0.7842], ["Ti", 0.6442, 0.8784, 0.77], ["O", 0.6608, 0.8313, 0.9641], ["O", 0.3418, 0.02, 0.6959], ["Ti", 0.5325, 0.0616, 0.8278], ["Ti", 0.8797, 0.1226, 0.829], ["O", 0.1868, 0.8515, 0.6459], ["Ti", 0.1224, 0.4808, 0.857], ["O", 0.9919, 0.0094, 0.6484], ["O", 0.0447, 0.2462, 0.9151], ["O", 0.0118, 0.4956, 0.65], ["O", 0.336, 0.3172, 0.9201], ["O", 0.8785, 0.9624, 0.914], ["O", 0.6474, 0.3148, 0.6482], ["Ga", 0.5028, 0.6658, 0.9417], ["O", 0.4938, 0.7076, 0.7866], ["Ti", 0.5124, 0.191, 0.6761], ["O", 0.9638, 0.5715, 0.8574], ["Ti", 0.0663, 0.2339, 0.7644], ["O", 0.9404, 0.0288, 0.8532], ["O", 0.1507, 0.0559, 0.9053], ["O", 0.2835, 0.8623, 0.906], ["O", 0.867, 0.6567, 0.6505], ["O", 0.0309, 0.036, 0.9645], ["O", 0.2228, 0.8893, 0.7481], ["Ti", 0.3353, 0.3341, 0.6763], ["O", 0.1968, 0.1835, 0.6983], ["O", 0.553, 0.2208, 0.8078], ["O", 0.4965, 0.9913, 0.9628], ["O", 0.4084, 0.9034, 0.8023], ["O", 0.6535, 0.154, 0.6973], ["Ti", 0.9475, 0.6096, 0.684], ["O", 0.7177, 0.513, 0.8219], ["Ti", 0.1451, 0.1751, 0.9369], ["Ti", 0.3969, 0.9787, 0.7625], ["O", 0.9666, 0.6687, 0.9115], ["O", 0.8243, 0.1429, 0.9623], ["O", 0.5792, 0.6482, 0.7017], ["O", 0.4142, 0.019, 0.8571], ["O", 0.9349, 0.4423, 0.7035], ["Ti", 0.6915, 0.643, 0.7297], ["O", 0.3731, 0.2351, 0.8637], ["O", 0.5464, 0.955, 0.7497], ["O", 0.8934, 0.2142, 0.7511], ["O", 0.7915, 0.7392, 0.8729], ["O", 0.1372, 0.7168, 0.695], ["Ti", 0.6615, 0.9919, 0.6749], ["O", 0.7954, 0.1273, 0.6476], ["O", 0.4615, 0.1593, 0.9145], ["O", 0.1725, 0.8345, 0.9642], ["O", 0.4362, 0.574, 0.9035], ["Ga", 0.088, 0.4084, 0.6765], ["Ti", 0.9825, 0.0632, 0.6864], ["Ti", 0.0394, 0.4, 0.9298], ["O", 0.3472, 0.685, 0.961], ["Ti", 0.3191, 0.0589, 0.8877], ["O", 0.4731, 0.5054, 0.6488], ["Ti", 0.7739, 0.2545, 0.8798], ["Ti", 0.5936, 0.706, 0.878], ["O", 0.1563, 0.3435, 0.9631], ["Ti", 0.7842, 0.5535, 0.8579], ["Ti", 0.5614, 0.3265, 0.7694]]}, "structure_after_r2scan": {"lattice_angstrom": [[9.228, 5.328, 0.0], [-9.228, 5.328, 0.0], [0.0, 0.0, 44.794]], "sites_fractional": [["Si", 0.0023, 0.4989, 0.6124], ["Si", 0.1692, 0.8368, 0.6105], ["Si", 0.9988, 0.0004, 0.612], ["Si", 0.1666, 0.3313, 0.611], ["Si", 0.3304, 0.6693, 0.6109], ["Si", 0.3356, 0.1711, 0.6115], ["Si", 0.4977, 0.502, 0.6123], ["Si", 0.6621, 0.831, 0.6122], ["Si", 0.4989, 0.0028, 0.6114], ["Si", 0.6655, 0.3319, 0.6118], ["Si", 0.8409, 0.6649, 0.6145], ["Si", 0.826, 0.1594, 0.6115], ["C", 0.1644, 0.6668, 0.5972], ["C", 0.3349, 0.0044, 0.5973], ["C", 0.1667, 0.1656, 0.5977], ["C", 0.3318, 0.5017, 0.5976], ["C", 0.4987, 0.8351, 0.5975], ["C", 0.5012, 0.3373, 0.5978], ["C", 0.6699, 0.6664, 0.6001], ["C", 0.8307, 0.9961, 0.5978], ["C", 0.6651, 0.1667, 0.5971], ["C", 0.8345, 0.4979, 0.5988], ["C", 0.0001, 0.8342, 0.5985], ["C", 0.9974, 0.3295, 0.5988], ["Si", 0.166, 0.6663, 0.5554], ["Si", 0.3339, 0.0012, 0.5554], ["Si", 0.1667, 0.1661, 0.5556], ["Si", 0.3331, 0.5003, 0.5556], ["Si", 0.4998, 0.8339, 0.5556], ["Si", 0.5003, 0.3343, 0.5557], ["Si", 0.6678, 0.6665, 0.5566], ["Si", 0.8326, 0.9988, 0.5557], ["Si", 0.6662, 0.1665, 0.5554], ["Si", 0.8335, 0.4996, 0.5562], ["Si", 0.9995, 0.8332, 0.556], ["Si", 0.9991, 0.3325, 0.556], ["C", 0.1667, 0.5, 0.5416], ["C", 0.3333, 0.8333, 0.5416], ["C", 0.1667, 1.0, 0.5416], ["C", 0.3333, 0.3333, 0.5416], ["C", 0.5, 0.6667, 0.5416], ["C", 0.5, 0.1667, 0.5416], ["C", 0.6667, 0.5, 0.5416], ["C", 0.8333, 0.8333, 0.5416], ["C", 0.6667, 1.0, 0.5416], ["C", 0.8333, 0.3333, 0.5416], ["C", 0.0, 0.6667, 0.5416], ["C", 0.0, 0.1667, 0.5416], ["Si", 0.1667, 0.5, 0.4994], ["Si", 0.3333, 0.8333, 0.4994], ["Si", 0.1667, 1.0, 0.4994], ["Si", 0.3333, 0.3333, 0.4994], ["Si", 0.5, 0.6667, 0.4994], ["Si", 0.5, 0.1667, 0.4994], ["Si", 0.6667, 0.5, 0.4994], ["Si", 0.8333, 0.8333, 0.4994], ["Si", 0.6667, 1.0, 0.4994], ["Si", 0.8333, 0.3333, 0.4994], ["Si", 0.0, 0.6667, 0.4994], ["Si", 0.0, 0.1667, 0.4994], ["C", 0.1667, 0.6667, 0.4853], ["C", 0.3333, 0.0, 0.4853], ["C", 0.1667, 0.1667, 0.4853], ["C", 0.3333, 0.5, 0.4853], ["C", 0.5, 0.8333, 0.4853], ["C", 0.5, 0.3333, 0.4853], ["C", 0.6667, 0.6667, 0.4853], ["C", 0.8333, 0.0, 0.4853], ["C", 0.6667, 0.1667, 0.4853], ["C", 0.8333, 0.5, 0.4853], ["C", 0.0, 0.8333, 0.4853], ["C", 0.0, 0.3333, 0.4853], ["Si", 0.1667, 0.6667, 0.4431], ["Si", 0.3333, 0.0, 0.4431], ["Si", 0.1667, 0.1667, 0.4431], ["Si", 0.3333, 0.5, 0.4431], ["Si", 0.5, 0.8333, 0.4431], ["Si", 0.5, 0.3333, 0.4431], ["Si", 0.6667, 0.6667, 0.4431], ["Si", 0.8333, 0.0, 0.4431], ["Si", 0.6667, 0.1667, 0.4431], ["Si", 0.8333, 0.5, 0.4431], ["Si", 0.0, 0.8333, 0.4431], ["Si", 0.0, 0.3333, 0.4431], ["C", 1.0, 0.5, 0.4292], ["C", 0.1667, 0.8333, 0.4292], ["C", 0.0, 0.0, 0.4292], ["C", 0.1667, 0.3333, 0.4292], ["C", 0.3333, 0.6667, 0.4292], ["C", 0.3333, 0.1667, 0.4292], ["C", 0.5, 0.5, 0.4292], ["C", 0.6667, 0.8333, 0.4292], ["C", 0.5, 1.0, 0.4292], ["C", 0.6667, 0.3333, 0.4292], ["C", 0.8333, 0.6667, 0.4292], ["C", 0.8333, 0.1667, 0.4292], ["Si", 1.0, 0.5, 0.3869], ["Si", 0.1667, 0.8333, 0.3869], ["Si", 0.0, 0.0, 0.3869], ["Si", 0.1667, 0.3333, 0.3869], ["Si", 0.3333, 0.6667, 0.3869], ["Si", 0.3333, 0.1667, 0.3869], ["Si", 0.5, 0.5, 0.3869], ["Si", 0.6667, 0.8333, 0.3869], ["Si", 0.5, 1.0, 0.3869], ["Si", 0.6667, 0.3333, 0.3869], ["Si", 0.8333, 0.6667, 0.3869], ["Si", 0.8333, 0.1667, 0.3869], ["C", 0.1667, 0.6667, 0.3729], ["C", 0.3333, 0.0, 0.3729], ["C", 0.1667, 0.1667, 0.3729], ["C", 0.3333, 0.5, 0.3729], ["C", 0.5, 0.8333, 0.3729], ["C", 0.5, 0.3333, 0.3729], ["C", 0.6667, 0.6667, 0.3729], ["C", 0.8333, 0.0, 0.3729], ["C", 0.6667, 0.1667, 0.3729], ["C", 0.8333, 0.5, 0.3729], ["C", 0.0, 0.8333, 0.3729], ["C", 0.0, 0.3333, 0.3729], ["H", 0.1667, 0.6667, 0.349], ["H", 0.3333, 0.0, 0.349], ["H", 0.1667, 0.1667, 0.349], ["H", 0.3333, 0.5, 0.349], ["H", 0.5, 0.8333, 0.349], ["H", 0.5, 0.3333, 0.349], ["H", 0.6667, 0.6667, 0.349], ["H", 0.8333, 0.0, 0.349], ["H", 0.6667, 0.1667, 0.349], ["H", 0.8333, 0.5, 0.349], ["H", 0.0, 0.8333, 0.349], ["H", 0.0, 0.3333, 0.349], ["Si", 0.9969, 0.4969, 0.0002], ["Si", 0.1663, 0.8327, 0.9998], ["Si", 0.0038, 0.0023, 0.0002], ["Si", 0.165, 0.3336, 1.0], ["Si", 0.3359, 0.6671, 0.9993], ["Si", 0.3318, 0.167, 0.0011], ["Si", 0.5008, 0.5004, 0.9995], ["Si", 0.6675, 0.8332, 0.0008], ["Si", 0.4988, 0.9979, 0.9995], ["Si", 0.6656, 0.3318, 0.001], ["Si", 0.8322, 0.663, 0.0002], ["Si", 0.8345, 0.1642, 0.9985], ["C", 0.167, 0.6645, 0.013], ["C", 0.3332, 0.0003, 0.014], ["C", 0.1671, 0.1688, 0.0147], ["C", 0.3336, 0.5002, 0.0131], ["C", 0.5001, 0.8324, 0.0142], ["C", 0.4999, 0.3339, 0.0141], ["C", 0.6669, 0.6661, 0.0138], ["C", 0.8347, 0.9995, 0.0136], ["C", 0.6673, 0.1647, 0.0129], ["C", 0.8327, 0.498, 0.0147], ["C", 0.9993, 0.8324, 0.0132], ["C", 0.9984, 0.3316, 0.0138], ["Si", 0.167, 0.666, 0.0558], ["Si", 0.3334, 0.0001, 0.0561], ["Si", 0.1666, 0.1672, 0.0565], ["Si", 0.3333, 0.5002, 0.0559], ["Si", 0.4996, 0.8329, 0.0562], ["Si", 0.4999, 0.3337, 0.0563], ["Si", 0.6667, 0.6664, 0.0561], ["Si", 0.8336, 0.0001, 0.056], ["Si", 0.6669, 0.166, 0.0557], ["Si", 0.8333, 0.4995, 0.0565], ["Si", 0.9998, 0.8332, 0.0559], ["Si", 0.9993, 0.3326, 0.056], ["C", 0.1667, 0.5, 0.0701], ["C", 0.3333, 0.8333, 0.0701], ["C", 0.1667, 1.0, 0.0701], ["C", 0.3333, 0.3333, 0.0701], ["C", 0.5, 0.6667, 0.0701], ["C", 0.5, 0.1667, 0.0701], ["C", 0.6667, 0.5, 0.0701], ["C", 0.8333, 0.8333, 0.0701], ["C", 0.6667, 1.0, 0.0701], ["C", 0.8333, 0.3333, 0.0701], ["C", 0.0, 0.6667, 0.0701], ["C", 0.0, 0.1667, 0.0701], ["Si", 0.1667, 0.5, 0.1124], ["Si", 0.3333, 0.8333, 0.1124], ["Si", 0.1667, 1.0, 0.1124], ["Si", 0.3333, 0.3333, 0.1124], ["Si", 0.5, 0.6667, 0.1124], ["Si", 0.5, 0.1667, 0.1124], ["Si", 0.6667, 0.5, 0.1124], ["Si", 0.8333, 0.8333, 0.1124], ["Si", 0.6667, 1.0, 0.1124], ["Si", 0.8333, 0.3333, 0.1124], ["Si", 0.0, 0.6667, 0.1124], ["Si", 0.0, 0.1667, 0.1124], ["C", 0.1667, 0.6667, 0.1265], ["C", 0.3333, 0.0, 0.1265], ["C", 0.1667, 0.1667, 0.1265], ["C", 0.3333, 0.5, 0.1265], ["C", 0.5, 0.8333, 0.1265], ["C", 0.5, 0.3333, 0.1265], ["C", 0.6667, 0.6667, 0.1265], ["C", 0.8333, 0.0, 0.1265], ["C", 0.6667, 0.1667, 0.1265], ["C", 0.8333, 0.5, 0.1265], ["C", 0.0, 0.8333, 0.1265], ["C", 0.0, 0.3333, 0.1265], ["Si", 0.1667, 0.6667, 0.1686], ["Si", 0.3333, 0.0, 0.1686], ["Si", 0.1667, 0.1667, 0.1686], ["Si", 0.3333, 0.5, 0.1686], ["Si", 0.5, 0.8333, 0.1686], ["Si", 0.5, 0.3333, 0.1686], ["Si", 0.6667, 0.6667, 0.1686], ["Si", 0.8333, 0.0, 0.1686], ["Si", 0.6667, 0.1667, 0.1686], ["Si", 0.8333, 0.5, 0.1686], ["Si", 0.0, 0.8333, 0.1686], ["Si", 0.0, 0.3333, 0.1686], ["C", 1.0, 0.5, 0.1826], ["C", 0.1667, 0.8333, 0.1826], ["C", 0.0, 0.0, 0.1826], ["C", 0.1667, 0.3333, 0.1826], ["C", 0.3333, 0.6667, 0.1826], ["C", 0.3333, 0.1667, 0.1826], ["C", 0.5, 0.5, 0.1826], ["C", 0.6667, 0.8333, 0.1826], ["C", 0.5, 1.0, 0.1826], ["C", 0.6667, 0.3333, 0.1826], ["C", 0.8333, 0.6667, 0.1826], ["C", 0.8333, 0.1667, 0.1826], ["Si", 1.0, 0.5, 0.2248], ["Si", 0.1667, 0.8333, 0.2248], ["Si", 0.0, 0.0, 0.2248], ["Si", 0.1667, 0.3333, 0.2248], ["Si", 0.3333, 0.6667, 0.2248], ["Si", 0.3333, 0.1667, 0.2248], ["Si", 0.5, 0.5, 0.2248], ["Si", 0.6667, 0.8333, 0.2248], ["Si", 0.5, 1.0, 0.2248], ["Si", 0.6667, 0.3333, 0.2248], ["Si", 0.8333, 0.6667, 0.2248], ["Si", 0.8333, 0.1667, 0.2248], ["C", 0.1667, 0.6667, 0.2389], ["C", 0.3333, 0.0, 0.2389], ["C", 0.1667, 0.1667, 0.2389], ["C", 0.3333, 0.5, 0.2389], ["C", 0.5, 0.8333, 0.2389], ["C", 0.5, 0.3333, 0.2389], ["C", 0.6667, 0.6667, 0.2389], ["C", 0.8333, 0.0, 0.2389], ["C", 0.6667, 0.1667, 0.2389], ["C", 0.8333, 0.5, 0.2389], ["C", 0.0, 0.8333, 0.2389], ["C", 0.0, 0.3333, 0.2389], ["H", 0.1667, 0.6667, 0.2628], ["H", 0.3333, 0.0, 0.2628], ["H", 0.1667, 0.1667, 0.2628], ["H", 0.3333, 0.5, 0.2628], ["H", 0.5, 0.8333, 0.2628], ["H", 0.5, 0.3333, 0.2628], ["H", 0.6667, 0.6667, 0.2628], ["H", 0.8333, 0.0, 0.2628], ["H", 0.6667, 0.1667, 0.2628], ["H", 0.8333, 0.5, 0.2628], ["H", 0.0, 0.8333, 0.2628], ["H", 0.0, 0.3333, 0.2628], ["O", 0.4954, 0.0103, 0.6488], ["O", 0.7713, 0.3529, 0.7508], ["O", 0.1139, 0.8524, 0.8676], ["O", 0.3286, 0.6804, 0.6475], ["O", 0.8489, 0.35, 0.9154], ["O", 0.3066, 0.4875, 0.8149], ["Ti", 0.3088, 0.8513, 0.6761], ["Ti", 0.8238, 0.5105, 0.9368], ["O", 0.9847, 0.2369, 0.6938], ["Ti", 0.4623, 0.6605, 0.6756], ["O", 0.49, 0.3258, 0.695], ["O", 0.8258, 0.6396, 0.964], ["Ti", 0.0988, 0.689, 0.8849], ["O", 0.4754, 0.8319, 0.6913], ["O", 0.9786, 0.4795, 0.9633], ["O", 0.9337, 0.2852, 0.8585], ["O", 0.5244, 0.7631, 0.8479], ["Ti", 0.7576, 0.9773, 0.9317], ["O", 0.128, 0.09, 0.7568], ["Ti", 0.9676, 0.901, 0.8811], ["O", 0.3523, 0.1937, 0.6483], ["O", 0.4882, 0.1842, 0.7553], ["O", 0.6627, 0.3114, 0.863], ["Ga", 0.3286, 0.8413, 0.9456], ["O", 0.0263, 0.2126, 0.8058], ["Ti", 0.3689, 0.6733, 0.8218], ["O", 0.1177, 0.4998, 0.9037], ["O", 0.7089, 0.0753, 0.8526], ["O", 0.6352, 0.8233, 0.6489], ["O", 0.7023, 0.0752, 0.9083], ["Ti", 0.1951, 0.0242, 0.7251], ["O", 0.6073, 0.7952, 0.9112], ["O", 0.2956, 0.4899, 0.6903], ["O", 0.0262, 0.9237, 0.7076], ["O", 0.5538, 0.4986, 0.8576], ["O", 0.7338, 0.977, 0.805], ["O", 0.843, 0.6214, 0.7115], ["O", 0.7598, 0.8125, 0.7523], ["O", 0.4398, 0.3272, 0.8009], ["O", 0.6508, 0.448, 0.9161], ["Ti", 0.3825, 0.3724, 0.8799], ["Ti", 0.8439, 0.2745, 0.7208], ["O", 0.3288, 0.1801, 0.9644], ["O", 0.6586, 0.3346, 0.9642], ["O", 0.597, 0.4996, 0.7572], ["Ti", 0.4997, 0.2927, 0.9369], ["O", 0.217, 0.3455, 0.8655], ["Ga", 0.5057, 0.2601, 0.8321], ["O", 0.7937, 0.9724, 0.6975], ["O", 0.2142, 0.6274, 0.8505], ["O", 0.5009, 0.5042, 0.9626], ["O", 0.1712, 0.3247, 0.6475], ["O", 0.2623, 0.3906, 0.7592], ["Ti", 0.4146, 0.4681, 0.7835], ["Ti", 0.6446, 0.8618, 0.7723], ["O", 0.6635, 0.8303, 0.9639], ["O", 0.3493, 0.0231, 0.6954], ["Ti", 0.5373, 0.9827, 0.8321], ["Ti", 0.8841, 0.1065, 0.8314], ["O", 0.1881, 0.8473, 0.6463], ["Ti", 0.119, 0.4399, 0.8659], ["O", 0.9965, 0.0081, 0.6486], ["O", 0.0342, 0.2141, 0.9161], ["O", 0.0176, 0.4998, 0.6495], ["O", 0.3405, 0.3007, 0.9182], ["O", 0.8778, 0.933, 0.9121], ["O", 0.6525, 0.3155, 0.6482], ["Ga", 0.4987, 0.6505, 0.9401], ["O", 0.5067, 0.6805, 0.7866], ["Ti", 0.5234, 0.1931, 0.6766], ["O", 0.9383, 0.5556, 0.8591], ["Ti", 0.0849, 0.2258, 0.7665], ["O", 0.9547, 0.01, 0.8524], ["O", 0.1525, 0.0331, 0.9059], ["O", 0.2789, 0.8316, 0.9064], ["O", 0.8724, 0.6578, 0.6502], ["O", 0.0242, 0.0246, 0.9639], ["O", 0.2593, 0.9232, 0.7517], ["Ti", 0.3409, 0.3323, 0.6759], ["O", 0.2006, 0.1833, 0.6993], ["O", 0.5372, 0.1304, 0.8088], ["O", 0.4924, 0.9857, 0.9631], ["O", 0.4001, 0.8476, 0.8036], ["O", 0.6675, 0.1597, 0.6978], ["Ti", 0.9603, 0.6138, 0.6826], ["O", 0.7131, 0.4471, 0.8131], ["Ti", 0.1509, 0.1553, 0.9364], ["Ti", 0.4304, 0.0008, 0.7689], ["O", 0.9669, 0.6545, 0.9132], ["O", 0.8445, 0.1576, 0.9614], ["O", 0.5831, 0.6467, 0.7033], ["O", 0.4215, 0.9808, 0.8596], ["O", 0.9543, 0.4481, 0.7023], ["Ti", 0.7087, 0.6505, 0.7294], ["O", 0.3684, 0.1964, 0.8624], ["O", 0.5591, 0.9506, 0.7531], ["O", 0.9243, 0.2087, 0.7489], ["O", 0.792, 0.7191, 0.8692], ["O", 0.1471, 0.7227, 0.6962], ["Ti", 0.6686, 0.9923, 0.6749], ["O", 0.7958, 0.1256, 0.6472], ["O", 0.4574, 0.1335, 0.9145], ["O", 0.1722, 0.8302, 0.9639], ["O", 0.4432, 0.5549, 0.9005], ["Ga", 0.098, 0.413, 0.6753], ["Ti", 0.9914, 0.0616, 0.6866], ["Ti", 0.0079, 0.3476, 0.9353], ["O", 0.3506, 0.6781, 0.9608], ["Ti", 0.3145, 0.019, 0.8877], ["O", 0.4779, 0.5059, 0.649], ["Ti", 0.7602, 0.2275, 0.8821], ["Ti", 0.5996, 0.6886, 0.8761], ["O", 0.1534, 0.3324, 0.963], ["Ti", 0.7578, 0.5145, 0.8508], ["Ti", 0.6303, 0.3522, 0.7716]]}, "definitions": "The barrier for holes is the channel's valence edge less the insulator's, and that for electrons is the insulator's conduction edge less the channel's. By our own rule, the glass's valence edge passes over one filled level for every 20 anions, which in oxides usually puts it 0.2 to 0.7 eV under the highest, and with nitrogen can put it further. Its conduction edge passes over up to as many empty levels that are spread over fewer than ten atoms.", "run_times": ["r²SCAN and HSE06 on the channel's crystal (8 atoms): 8 s on 16 vCPUs (Intel Xeon).", "melt, quench and vibrations of the glass with PET-MAD, 6 runs (106 atoms): 951 to 2,328 s each on 4 vCPUs (AMD EPYC, Intel Xeon).", "r²SCAN relaxation of the glass in the DFT code, 6 runs (106 atoms): 289 to 1,192 s each on 16 vCPUs (AMD EPYC, Intel Xeon).", "levels of the glass in the DFT code, once with HSE06 and twice with dielectric-dependent PBE0, 6 runs (106 atoms): 273 to 682 s each on 16 vCPUs (AMD EPYC, Intel Xeon).", "melt and quench of the insulator on the channel with PET-MAD, 10 runs (283 atoms): 1,093 to 3,606 s each on 16 vCPUs (AMD EPYC).", "r²SCAN relaxation of the stack in the DFT code, 10 runs (379 atoms): 223 to 860 s each on 16 vCPUs (Intel Xeon)."]}